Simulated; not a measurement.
{"series": "Core levels of the products of the adsorption of H on the metals, nitrides and oxides that meet in selective deposition", "what_changes": "the surface", "about": "These values are gathered from the members' own records, and the series may have further members that aren't given here. A pair of members is compared in the methods that have both. The methods disagree on it if two put it in opposite orders, each by more than any stated margin, and it's otherwise too close to tell if one is within that margin. Signs are counted likewise. A percentage is null where the mean size is within the margin. Agreement between methods doesn't show that they're right.", "quantities": [{"quantity": "shift from the substrate's own line, of a surface atom that the species has changed, in eV", "methods_and_checks": ["Plane-wave PAW DFT in VASP 6.6.1, as the difference of total energies with and without a core hole, corrected on a surface for the hole's periodic images. Each functional takes the same structure, which r²SCAN+rVV10 in our DFT code relaxed, mostly from a learned potential's proposal. Each element's binding energies are tied to one measured line, so the functionals' agreement on their size shows little, and it's their changes between members that test them. The runs have a frozen core, and on our test molecules r²SCAN's 2p shifts of Al, Si, P and S were on average 6 to 7% larger than all-electron PySCF's, by up to 0.6 eV, and some metals' were off by as large a share or more. A small shift whose initial- and final-state parts nearly cancel can be off by a larger one. A member with unlike atoms of an element gives the sort that its note names. Unless the quantity names an element, that atom can be of another element from one member to the next, as the one that binds comes first. Outside metals each face has its own zero, its vacuum level, so a change of binding energy between faces includes that of their potentials, and spectra wouldn't show it as it stands. Members can differ in their site and coverage, and their own records have the known errors."], "members": [{"member": "amorphous SiO₂ with 4.1 Si–CH₃ per nm²", "note": "2p3/2 of surface Si bonded to 2 O and C; its sort is unchecked against measurements", "r²SCAN": -1.21, "HSE06": -1.17, "PBEsol": -1.07}, {"member": "α-cristobalite SiO₂(101) with 2.4 OSiMe₃ and 2.4 OH per nm²", "note": "2p3/2 of surface Si bonded to O and 2 C; its sort is unchecked against measurements", "r²SCAN": -1.74, "HSE06": -1.72, "PBEsol": -1.52}], "agreement": {"margin": 0.1, "all methods": {"on_each_member's_sign": {"agree": 2, "disagree": 0}, "on_each_pair's_order": {"agree": 1, "disagree": 0}}, "HSE06 against r²SCAN": {"on_each_member's_sign": {"agree": 2, "disagree": 0}, "on_each_pair's_order": {"agree": 1, "disagree": 0}, "mean_difference": 0.03, "mean_absolute_difference_as_percent_of_the_mean_size": 2.0, "mean_absolute_difference_in_changes_between_members_as_percent_of_their_mean_size": 3.8}, "PBEsol against r²SCAN": {"on_each_member's_sign": {"agree": 2, "disagree": 0}, "on_each_pair's_order": {"agree": 1, "disagree": 0}, "mean_difference": 0.18, "mean_absolute_difference_as_percent_of_the_mean_size": 12.2, "mean_absolute_difference_in_changes_between_members_as_percent_of_their_mean_size": 15.1}}}]}